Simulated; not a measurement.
{"formula": "Pd3Zn2Al", "space_group": "P-3m1", "property": "relaxed structure and formation energy", "method": {"name": "r²SCAN", "program": "dft", "known_error": "On alloys and other crystals with few anions or none in our tests, it missed measured formation enthalpies by 0.05 eV per atom and volumes by 1.5% on average."}, "notes": ["A learned potential took the relaxation's first steps, and DFT finished it. No distortion of lower symmetry was looked for, except any that an order of spins or orbitals brings, so the crystal may be unstable against one.", "The hull is built from a list of measured and predicted phases of these elements, in the same method. Most of those were relaxed by a learned potential and then loosely by DFT, which in a few left the potential's cell as it was.", "In our tests the cohesive energies of 22 transition metals missed by 0.4 eV per atom on average, and a compound carries its elements' errors in proportion.", "The states at the Fermi level are averaged over about 0.1 eV.", "A label such as Pd1 counts that element's sites, in the structure's order.", "The formation energy is relative to fcc Pd (ferromagnetic in r²SCAN, unlike the real metal; the moments lower it by about 10 meV per atom), hcp Zn and fcc Al."], "structure": {"cell": {"a": 4.293, "c": 5.267}, "sites": [["Pd", "1a", 0, 0, 0], ["Pd", "2d", "1/3", "2/3", 0.3413], ["Zn", "2d", "1/3", "2/3", 0.8399], ["Al", "1b", 0, 0, 0.5]], "relaxed_in": "r²SCAN", "before_relaxation": {"source": "a calculated one from the Alexandria database", "space_group": "P-3m1", "cell": {"a": 4.335, "c": 5.325}, "sites": [["Pd", "1a", 0, 0, 0], ["Pd", "2d", "1/3", "2/3", 0.3423], ["Zn", "2d", "1/3", "2/3", 0.8407], ["Al", "1b", 0, 0, 0.5]]}}, "values": {"formation_energy_eV_per_atom": -0.693, "energy_above_hull_meV_per_atom": 13, "cohesive_energy_eV_per_atom": 3.83, "band_gap_eV": 0.0, "states_at_fermi_level_per_eV_per_atom": 0.36, "unenhanced_sommerfeld_coefficient_mJ_per_K2_per_mol_of_atoms": 0.86, "density_g_per_cm3": 9.42, "volume_Å3_per_atom": 14.01, "magnetic_order": "none", "dimensions_of_bonding": 3, "is_polar": false, "nearest_neighbours_Å": {"Pd–Al": 2.62, "Pd–Zn": 2.62}, "neighbours": {"Pd1": "6 Zn at 2.62 Å, 2 Al at 2.63 Å and 6 Pd at 3.06 Å", "Pd2": "3 Al at 2.62 Å, 5 Zn (1 at 2.63, 1 at 2.64 and 3 at 2.66 Å) and 6 Pd (3 at 2.99 and 3 at 3.06 Å)", "Zn": "8 Pd at 2.62 to 2.66 Å, 3 Zn at 3.00 Å and 3 Al at 3.06 Å", "Al": "8 Pd (6 at 2.62 and 2 at 2.63 Å) and 6 Zn at 3.06 Å"}, "lowest_mixture_of_other_formulas": [{"formula": "PdZn", "space_group": "P4/mmm", "share_of_atoms": 0.667, "formation_energy_eV_per_atom": -0.596, "structure_is_from": "the Materials Project"}, {"formula": "PdAl", "space_group": "P2_13", "share_of_atoms": 0.333, "formation_energy_eV_per_atom": -0.926, "structure_is_from": "the Materials Project"}], "energy_above_that_mixture_meV_per_atom": 13}, "notes_on_the_results": {"notes": ["Another structure of this formula, one from Alexandria in space group Cmmm, lies 4 meV per atom below the crystal, which counts as a tie, and has nearly the same volume.", "No lower state came from starting with parallel spins."]}, "run_times": {"relaxation_and_ground_state": ["The learned potential PET-MAD, first guess at the structure, which DFT may not use (6 atoms): 10 s on 4 vCPUs (AMD EPYC).", "r²SCAN single point, 5 runs (6 atoms): from 5 s (448 k-points, light settings) to 23 s (448 k-points, spin-polarised, light settings) on 4 vCPUs (Intel Xeon), summing to 64 s.", "r²SCAN relaxation (6 atoms, 525 k-points, 4 steps): 25 s on 4 vCPUs (Intel Xeon).", "r²SCAN single point with band energies (6 atoms, 486 k-points, bands at 250 k-points): 15 s on 4 vCPUs (Intel Xeon).", "Together these used 7.6 vCPU-minutes."]}}